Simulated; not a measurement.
{"formula": "K2SnSe3", "space_group": "P-1", "property": "band gap", "method": {"name": "HSE06, without phonons or spin–orbit coupling, but for the values that name the coupling", "program": "dft", "known_error": "In our tests on 150 semiconductors to which it gave 1 to 4 eV, HSE06 missed the measured gap by 0.3 eV on average, and was up to about 1 eV too narrow in ionic ones."}, "notes": ["The change that spin–orbit coupling makes to the gap is from HSE06 made self-consistent with it.", "In our tests on 16 gaps under 4 eV, HSE06 with the coupling was 0.2 eV narrower than measured on average, and it can be 1 eV narrower in an ionic crystal.", "The remaining notes are on the crystal's structure and ground state.", "A real form can lie above another if it is made at high pressure or temperature. DFT can also misrank two forms, as r²SCAN puts rutile above anatase, and hcp Co above bcc."], "caution": "The crystal's structure or ground state is in some doubt; see the notes after the results.", "values": {"band_gap_eV": 2.61, "gap_type": "direct", "valence_top_at": "Γ", "conduction_bottom_at": "Γ", "least_direct_gap_eV": 2.61, "band_gap_with_spin_orbit_eV": 2.55, "least_direct_gap_with_spin_orbit_eV": 2.55}, "structure": {"cell": {"a": 6.83, "b": 7.545, "c": 8.573, "alpha": 75.65, "beta": 75.42, "gamma": 67.86}, "sites": [["K", "2i", 0.1094, 0.2087, 0.1071], ["K", "2i", 0.3673, 0.5247, 0.3121], ["Sn", "2i", 0.3464, 0.065, 0.6908], ["Se", "2i", 0.1438, 0.4097, 0.7123], ["Se", "2i", 0.2698, 0.9448, 0.4578], ["Se", "2i", 0.3616, 0.8067, 0.9356]], "relaxed_in": "r²SCAN+rVV10", "starting_structure": "a calculated one from the Materials Project"}, "ground_state": {"method": "r²SCAN+rVV10", "program": "dft", "energy_above_hull_meV_per_atom": 8, "band_gap_eV": 2.09, "band_gap_with_spin_orbit_eV": 2.04, "magnetic_order": "none"}, "notes_on_the_results": {"notes": ["The remaining notes are on the crystal's structure and ground state.", "The crystal lies 8 meV per atom above another structure of this formula, one built by analogy with a form of K₂SnTe₃, in space group Cmce."]}, "run_times": {"this_property": ["HSE06 single point with band energies (12 atoms, 36 k-points, bands at 7 k-points): 24 s on 32 vCPUs (AMD EPYC).", "HSE06 single point (12 atoms, 12 k-points): 14 s on 16 vCPUs (AMD EPYC).", "HSE06+SOC single point (12 atoms, 12 k-points): 55 s on 16 vCPUs (AMD EPYC).", "Together these used 31 vCPU-minutes."]}}